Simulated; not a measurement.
{"formula": "Ge5As2Te8", "space_group": "P-3m1", "property": "point defect", "of": {"defect": "Te vacancy", "site": ["Te", "2d", "1/3", "2/3", 0.5552]}, "method": {"name": "r²SCAN+rVV10 supercell at one k-point, searched from several starting structures in PBEsol, corrected for its size, and set against HSE06's band edges", "program": "VASP 6.6.1, with our DFT code for the band edges and the permittivity, and pydefect 0.10.1 for the correction", "known_error": "Seven anion vacancies' levels were 0.6 eV from measured ones on average; formation energies were 0.5 eV off for Schottky and Frenkel pairs, nearly all in halides, and a like calculation of neutral oxygen vacancies was 0.8 eV off; those tests had no host whose gap r²SCAN closes."}, "notes": ["The band edges are HSE06's, by our DFT code, 0.2 eV apart. Aligned by the mean electrostatic potential, HSE06's valence-band top lies 0.08 eV below r²SCAN+rVV10's, and its conduction-band bottom 0.10 eV above r²SCAN+rVV10's, whose gap is 0.06 eV with the supercell's settings. Spin–orbit coupling is left out, and may narrow that gap by up to a few tenths of an eV. Unless it is said below, a deep level stays put while those edges move, so its depth changes by that edge's shift."], "caution": "Some of these results are doubtful; see the notes after them.", "structure": {"cell": {"a": 4.149, "c": 27.005}, "sites": [["Ge", "1a", 0, 0, 0], ["Ge", "2d", "1/3", "2/3", 0.1286], ["Ge", "2d", "1/3", "2/3", 0.7424], ["As", "2c", 0, 0, 0.3884], ["Te", "2c", 0, 0, 0.1922], ["Te", "2d", "1/3", "2/3", 0.3201], ["Te", "2d", "1/3", "2/3", 0.5552], ["Te", "2d", "1/3", "2/3", 0.9359]], "relaxed_in": "r²SCAN+rVV10", "starting_structure": "a calculated one from the Materials Project"}, "values": {"stable_charges": null, "transition_levels": null, "formation_energy_with_fermi_level_at_valence_band_top_eV": null, "formation_energy_with_fermi_level_in_mid_gap_eV": null}, "ground_state": {"method": "r²SCAN+rVV10", "program": "our DFT code", "energy_above_hull_meV_per_atom": 37, "magnetic_order": "none"}, "notes_on_the_results": {"notes": ["Charges from +2 to 0 were calculated, in a supercell of 105 atoms whose images lie 11.0 Å apart. There, at one mean-value k-point, away from Γ, VASP relaxed nine defect structures with PBEsol, and then, with r²SCAN+rVV10, the best at each charge that the defect held. A relaxation stops, often at its first step in the second functional, once it is predicted to gain under 4 meV more in the first or 8 meV in the second, and that gain is counted. One that runs out of steps may have up to 50 meV left. The size correction (after Kumagai and Oba) uses a static permittivity taken as over 200. In our DFT code's perturbation theory with r²SCAN a polar vibration is imaginary, at 95i cm⁻¹, perhaps only for want of k-points, and that vibration is taken as real and very soft. That functional gives this crystal next to no gap, so the permittivity is a rough one, from a coarse k-mesh that avoids the points of high symmetry. Of three sites it is on the one that is lowest at a charge of +2, by 0.18 and 0.21 eV in PBEsol. Its other charges were started only there, and on another site its levels may differ. Of the four sites that Te has, only three were calculated.", "The defect's levels aren't settled, since the perfect crystal itself gains by the distortion that the defect sets off.", "What follows is what came out all the same, and none of it is settled. Started from the distortion around one of the defect's states, the perfect supercell falls by 0.53 eV in PBEsol, and each state's energy may hold a gain of that kind. The states that are counted give no level in the gap.", "At a charge of 0, its 3 nearest As (at first 2.84 Å away) move by up to 0.3 Å outwards and 0.3 Å inwards.", "At a charge of +2 it can rearrange, but the best such structure that was found misses being stable by 0.57 eV where it comes nearest: its 3 nearest As (at first 2.84 Å away) move about 0.25 Å outwards.", "Formation energy, not settled: −0.15 eV with the Fermi level in mid-gap (−0.15 eV at the valence-band top and −0.15 eV at the conduction-band bottom), under the conditions of growth that favour the defect most, with a chemical potential, counted from the element at 0 K, of 0.00 eV for Te, in equilibrium with solid GeAs₂ from the Materials Project and solid GeTe from Alexandria. Where the energy is below zero, the defect would form until it had moved the Fermi level. These energies put the crystal 37 meV per atom above its competing phases of other formulas, so it is taken as level with them, which narrows the chemical potentials' range or fixes them.", "No run was made at a negative charge, since the search stops where PBEsol shows no level of the defect's own for more electrons, so such a state isn't ruled out.", "The remaining notes are on the crystal's structure and ground state.", "Learned potentials relaxed some other structures of this formula and put them higher, and DFT didn't calculate them, so one may still be lower.", "The ground state's bands, in r²SCAN+rVV10, touch or overlap only slightly, and that functional can close a real gap."]}, "run_times": {"this_property": ["Our DFT code, r²SCAN single point, 2 runs (15 atoms): 10 s (36 k-points) and 19 s (144 k-points) on 4 vCPUs (AMD EPYC).", "Our DFT code, r²SCAN single point with band energies, 5 runs (15 atoms, 144 k-points): from 10 s (bands at 35 k-points) to 29 s (bands at 236 k-points) on 16 vCPUs (AMD EPYC), summing to 72 s.", "Our DFT code, r²SCAN single point with band energies, 2 runs (15 atoms): 14 s (98 k-points, bands at 4 k-points) and 22 s (144 k-points, bands at 12 k-points) on 4 vCPUs (AMD EPYC).", "Our DFT code, HSE06 single point with band energies, 4 runs (15 atoms, 49 k-points): from 2.3 min (bands at 4 k-points) to 3.5 min (bands at 7 k-points) on 16 vCPUs (AMD EPYC), summing to 11 min.", "Our DFT code, r²SCAN DFPT permittivity and Born charges with their ground state (15 atoms, 27 k-points): 4.5 min on 16 vCPUs (AMD EPYC).", "Our DFT code, r²SCAN DFPT Γ-point phonons with their ground state (15 atoms, 27 k-points): 12 min on 16 vCPUs (AMD EPYC).", "pydefect, finite-size charge corrections, 8 runs: 2 to 4 s each on 4 vCPUs, summing to 21 s.", "Its runs, timed or not, include those on the perfect crystal, and any on an element, but not those behind its hull of competing phases."]}}